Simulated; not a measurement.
{"material": "amorphous Ge₂₀In₈Se₇₂", "nominal_atomic_percent": {"Ge": 20.0, "In": 8.0, "Se": 72.0}, "how_its_cells_were_made": "A learned potential (a NEP) cooled 6 melts of about 100 atoms (starting temperature 1200 K) at 0.7 K/ps, under 0.3 GPa, and another, PET-MAD, annealed them. VASP, in r²SCAN+rVV10 without spin, then relaxed each glass's atoms and volume at 0 K. The melts were cooled under a load, which was chosen to bring six trial glasses near their measured densities. So fast a quench leaves more disorder than a real glass has, and the composition may really crystallise or unmix.", "cell": "Number 5 of 6. One cell's values scatter about the glass's.", "atoms_in_the_cell": {"Ge": 20, "In": 8, "Se": 72}, "structure": {"method": "A learned potential's quench, last relaxed in r²SCAN+rVV10 by our DFT code.", "cubic_cell_side_angstrom": 14.286, "positions_angstrom": {"Ge": [[6.83, 10.73, 5.34], [0.78, 3.21, 1.91], [9.99, 6.76, 10.11], [11.51, 9.08, 3.02], [13.92, 10.79, 12.64], [10.38, 6.33, 2.8], [4.02, 7.7, 8.76], [7.29, 13.2, 8.01], [8.24, 1.1, 14.21], [6.19, 9.74, 13.71], [4.72, 11.0, 2.49], [2.22, 4.92, 7.6], [8.13, 1.02, 10.69], [3.01, 0.55, 9.91], [0.14, 0.61, 4.37], [13.23, 6.01, 8.87], [1.15, 13.69, 7.08], [3.9, 4.94, 2.27], [1.75, 1.78, 13.2], [9.98, 1.48, 7.89]], "In": [[2.66, 10.26, 13.77], [5.77, 3.91, 5.64], [13.87, 11.7, 2.34], [10.18, 2.92, 2.33], [6.71, 8.1, 10.89], [6.59, 6.18, 0.6], [6.47, 14.04, 3.28], [7.59, 7.25, 7.1]], "Se": [[8.91, 8.58, 9.02], [11.77, 10.86, 9.78], [3.27, 6.09, 5.74], [10.2, 8.15, 1.27], [6.85, 13.33, 10.33], [9.51, 13.53, 7.29], [8.05, 4.86, 6.23], [10.33, 0.12, 11.02], [3.13, 0.12, 12.24], [10.96, 5.58, 8.27], [0.21, 2.98, 4.23], [8.17, 12.25, 4.13], [11.79, 7.42, 11.55], [8.21, 5.62, 11.36], [11.59, 1.54, 9.65], [8.14, 9.68, 12.44], [7.3, 1.86, 1.94], [14.21, 4.31, 7.48], [2.35, 6.17, 9.58], [8.8, 5.5, 13.67], [2.99, 9.5, 1.92], [14.21, 8.2, 8.51], [8.07, 2.52, 8.85], [11.04, 7.56, 4.76], [7.41, 8.51, 4.88], [8.46, 4.98, 2.63], [4.75, 11.41, 12.87], [2.01, 11.72, 8.11], [12.65, 9.83, 7.86], [4.56, 11.11, 4.86], [5.12, 7.63, 13.22], [13.72, 1.46, 13.05], [11.8, 10.37, 13.6], [13.24, 13.86, 6.19], [11.5, 12.71, 14.08], [2.39, 1.63, 1.21], [9.6, 12.39, 1.13], [10.5, 1.76, 0.04], [5.07, 3.86, 0.35], [4.47, 9.47, 10.16], [3.37, 8.29, 6.55], [0.79, 12.19, 14.23], [13.81, 8.66, 2.25], [10.56, 1.19, 4.31], [4.44, 13.27, 1.89], [12.09, 4.74, 2.68], [13.48, 0.01, 2.35], [13.48, 12.18, 10.73], [1.65, 5.46, 1.82], [6.78, 10.06, 1.7], [0.97, 8.89, 12.37], [3.93, 12.8, 8.99], [11.55, 11.33, 3.51], [7.01, 2.12, 12.45], [3.68, 2.92, 7.39], [5.55, 0.08, 6.84], [1.91, 4.05, 12.5], [4.35, 2.51, 9.6], [2.33, 14.16, 5.06], [6.91, 1.37, 5.4], [13.14, 5.55, 11.22], [0.37, 8.83, 4.43], [4.07, 3.18, 3.83], [0.95, 0.95, 8.89], [1.21, 11.01, 4.39], [5.86, 6.23, 8.85], [13.25, 3.29, 0.3], [7.94, 13.07, 13.87], [10.82, 2.75, 6.03], [4.18, 4.48, 12.49], [6.93, 10.89, 7.7], [5.2, 6.79, 2.79]]}}, "density": {"method": "The volume that VASP's r²SCAN+rVV10 gave after the learned potential's quench.", "known_error": "It was about 4% under the measured density in 32 chalcogenide glasses and films.", "g_per_cm3": 4.59}, "thermal_conductivity": {"method": "Calculated by the harmonic theory of Allen and Feldman, in r²SCAN+rVV10 without spin, by our plane-wave PAW DFT code. That relaxed the cell's atoms again at its volume, to 0.003 eV/Å, and found its force constants by perturbation theory, at 300 eV and Γ. They were interpolated to 4×4×4 wavevectors. The long-ranged forces of the Born charges are left out in this cell, where the filled and empty levels at that k-point, which may be a defect's, lie within 0.5 eV, and the levels there are smeared by 0.05 eV. A mode's diffusivity sums its couplings to the others by the heat flux, and we gave that sum's delta function a Gaussian's standard deviation of 0.39 meV, which is four spacings of the lower half of the modes. The modes have Bose–Einstein statistics, and the structure is frozen at every temperature. Anharmonicity, the long free paths of sound waves, any electrons' heat and a film's interfaces are left out.", "known_error": "It usually reads low, and it failed its check on changes. For about 35 chalcogenide glasses and films at room temperature, it gave a median of about 0.75 of the measured value, and 0.6 to 1.15 for eight in ten. Most bulk selenides read about 0.7, as did Ge₂Sb₂Te₅, the best-measured film, while one laboratory's films and two Te-rich glasses mostly read high. It followed the changes among bulk Ge–Ga–Se glasses, but among like tellurides it did worse than assuming none. Other temperatures are unchecked, and many such glasses soften or crystallise below 600 K.", "at_300_k_w_per_m_k": 0.138, "along_x_y_and_z_at_300_k_w_per_m_k": [0.137, 0.122, 0.154], "by_temperature_w_per_m_k": {"100 K": 0.126, "150 K": 0.133, "200 K": 0.136, "250 K": 0.137, "300 K": 0.138, "400 K": 0.139, "500 K": 0.139, "600 K": 0.139}}, "run_times": ["r²SCAN+rVV10 relaxation, perturbation theory and Allen–Feldman sums in our DFT code (100 atoms): 923 s on 16 vCPUs (AMD EPYC)."]}